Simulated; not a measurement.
{"material": "amorphous Al₀.₇Y₀.₃O₁.₅ on 3C-SiC", "family": "amorphous insulators on silicon, germanium and other cubic channels", "design": {"channel": "3C-SiC", "host": "Al", "guest": "Y", "share": 0.3, "nitrogen": 0}, "what": "one periodic stack of amorphous Al₀.₇Y₀.₃O₁.₅ and 3C-SiC(001), with two interfaces", "formula": "Al25Y11C60O74Si70", "method": "A stack is periodic, with two abrupt interfaces on 3C-SiC(001), and has no native oxide, interlayer, hydrogen or fixed charge. Both of the channel's faces end in Si. The insulator has just enough extra anions to take the electrons of the faces' cut bonds. The insulator was melted and quenched between the faces by the learned potential PET-MAD, with every mass set to 25 u, under restraints that keep the channel whole, its back bonds free of anions, the anions apart and the film unpolarised. Then r²SCAN relaxed it for up to about eight steps at one k-point, with the channel's inner planes held, and lined up the two sides by the potentials at their atoms. The insulator's edges are medians over 6 cells of the glass alone, which PET-MAD quenched and r²SCAN relaxed. They are from PBE0 with 1/ε∞ of exact exchange, in one snapshot of PET-MAD's zero-point and 300 K vibrations. The channel's edges are HSE06's at r²SCAN's lattice, with the valence edge raised as spin–orbit coupling raises r²SCAN's. The code is our DFT code, but for the channel's lattice and spin–orbit shift and the glass's ε∞, which are VASP's.", "check_against_measurements": {"summary": "This method failed its check, against internal photoemission from one group on 12 channels and photoemission from seven groups on silicon. Between channels, a change in the insulator's conduction edge over the channel's valence edge was 0.68 eV off (root mean square), where 0.5 was allowed and predicting no change gives 0.70. A change of insulator was 0.69 eV off for electrons, against 0.64, and 0.87 for holes, against 0.92. Without silica, both were about twice as far off as predicting no change. Against internal photoemission, the conduction edges of insulators other than silica lay 0.5 eV too low on silicon, on average, and 0.5 eV too high on germanium. Barriers for holes were 0.7 eV too high on average, and Al₂O₃'s and HfO₂'s on silicon 0.9 to 2.3 eV too high. Nine of the alloy channels weren't compared, SiGe among them. The channel's gap, which the barrier for electrons subtracts, is unchecked, as are the density, the permittivity and the bonds.", "properties": {}}, "caveats": ["The potential feels no long-range field, and it sets where the ions near the interface end up, and so the interface's dipole. Melting eight pairs again in r²SCAN moved their mean barriers by up to 0.7 eV, and the standard errors leave that out.", "A stack has a gap if r²SCAN gives it over 0.3 eV at its one k-point. The others are averaged in, and the mean is unsound if they are the majority.", "By our own rule, a cell is partly crystallised if its cations' strongest Bragg peak is over half a perfect crystal's. Glassy ones have 0.15 to 0.4 of it, and some lie between.", "The hybrid's gaps of these glasses can miss those of real films by about 2 eV either way. Silica's is 9.9 eV against a measured 8.9 (Afanas'ev and Stesmans, 2000)."], "this_stack": {"electron_barrier_ev": 2.221, "hole_barrier_ev": 2.133, "r2scan_gap_at_one_k_point_ev": 2.586}, "mean_of_all_stacks": {"electron_barrier_ev": 2.552, "hole_barrier_ev": 1.806, "percent_with_a_gap": 100.0}, "partly_crystallised": false, "strongest_bragg_peak_of_the_cations": 0.227, "mean_atom_of_the_channel_faces": {"bonds_to_insulator_anions": 2.0, "bonds_to_insulator_cations": 0.0, "bonds_along_the_face": 0.0, "share_with_under_four_bonds": 0.0}, "largest_force_left_ev_angstrom": 0.049, "quench_ps": 13.8, "structure_from_learned_potential": {"lattice_angstrom": [[8.708, 4.354, 0.0], [-4.354, 8.708, 0.0], [0.0, 0.0, 30.395]], "sites_fractional": [["Si", 0.002, 0.0015, 0.4276], ["Si", 0.2871, 0.0968, 0.4257], ["Si", 0.2156, 0.406, 0.4254], ["Si", 0.5027, 0.5005, 0.4275], ["Si", 0.434, 0.8078, 0.4355], ["Si", 0.7182, 0.9103, 0.4253], ["Si", 0.573, 0.1895, 0.4292], ["Si", 0.9239, 0.3188, 0.4364], ["Si", 0.7895, 0.599, 0.4269], ["Si", 0.0739, 0.6928, 0.4282], ["C", 0.2486, 0.2511, 0.3915], ["C", 0.3507, 0.9424, 0.3961], ["C", 0.452, 0.6555, 0.396], ["C", 0.5481, 0.3478, 0.3939], ["C", 0.6498, 0.0545, 0.3921], ["C", 0.751, 0.7518, 0.3921], ["C", 0.8508, 0.4473, 0.3953], ["C", 0.9493, 0.1592, 0.3972], ["C", 0.0464, 0.8492, 0.3931], ["C", 0.1484, 0.5522, 0.3927], ["Si", 0.0973, 0.2022, 0.3577], ["Si", 0.2007, 0.8956, 0.3588], ["Si", 0.3005, 0.6048, 0.3586], ["Si", 0.4002, 0.2998, 0.3568], ["Si", 0.4997, 0.9982, 0.3578], ["Si", 0.6, 0.7017, 0.3576], ["Si", 0.7008, 0.3964, 0.3587], ["Si", 0.8004, 0.1061, 0.3587], ["Si", 0.8998, 0.8001, 0.3566], ["Si", 0.999, 0.4987, 0.3574], ["C", 0.15, 0.05, 0.3223], ["C", 0.45, 0.15, 0.3223], ["C", 0.35, 0.45, 0.3223], ["C", 0.65, 0.55, 0.3223], ["C", 0.55, 0.85, 0.3223], ["C", 0.85, 0.95, 0.3223], ["C", 0.75, 0.25, 0.3223], ["C", 0.05, 0.35, 0.3223], ["C", 0.95, 0.65, 0.3223], ["C", 0.25, 0.75, 0.3223], ["Si", 0.0, 0.0, 0.2865], ["Si", 0.3, 0.1, 0.2865], ["Si", 0.2, 0.4, 0.2865], ["Si", 0.5, 0.5, 0.2865], ["Si", 0.4, 0.8, 0.2865], ["Si", 0.7, 0.9, 0.2865], ["Si", 0.6, 0.2, 0.2865], ["Si", 0.9, 0.3, 0.2865], ["Si", 0.8, 0.6, 0.2865], ["Si", 0.1, 0.7, 0.2865], ["C", 0.25, 0.25, 0.2507], ["C", 0.35, 0.95, 0.2507], ["C", 0.45, 0.65, 0.2507], ["C", 0.55, 0.35, 0.2507], ["C", 0.65, 0.05, 0.2507], ["C", 0.75, 0.75, 0.2507], ["C", 0.85, 0.45, 0.2507], ["C", 0.95, 0.15, 0.2507], ["C", 0.05, 0.85, 0.2507], ["C", 0.15, 0.55, 0.2507], ["Si", 0.1, 0.2, 0.2149], ["Si", 0.2, 0.9, 0.2149], ["Si", 0.3, 0.6, 0.2149], ["Si", 0.4, 0.3, 0.2149], ["Si", 0.5, 1.0, 0.2149], ["Si", 0.6, 0.7, 0.2149], ["Si", 0.7, 0.4, 0.2149], ["Si", 0.8, 0.1, 0.2149], ["Si", 0.9, 0.8, 0.2149], ["Si", 1.0, 0.5, 0.2149], ["C", 0.15, 0.05, 0.1791], ["C", 0.45, 0.15, 0.1791], ["C", 0.35, 0.45, 0.1791], ["C", 0.65, 0.55, 0.1791], ["C", 0.55, 0.85, 0.1791], ["C", 0.85, 0.95, 0.1791], ["C", 0.75, 0.25, 0.1791], ["C", 0.05, 0.35, 0.1791], ["C", 0.95, 0.65, 0.1791], ["C", 0.25, 0.75, 0.1791], ["Si", 0.0, 0.0, 0.1433], ["Si", 0.3, 0.1, 0.1433], ["Si", 0.2, 0.4, 0.1433], ["Si", 0.5, 0.5, 0.1433], ["Si", 0.4, 0.8, 0.1433], ["Si", 0.7, 0.9, 0.1433], ["Si", 0.6, 0.2, 0.1433], ["Si", 0.9, 0.3, 0.1433], ["Si", 0.8, 0.6, 0.1433], ["Si", 0.1, 0.7, 0.1433], ["C", 0.25, 0.25, 0.1074], ["C", 0.35, 0.95, 0.1074], ["C", 0.45, 0.65, 0.1074], ["C", 0.55, 0.35, 0.1074], ["C", 0.65, 0.05, 0.1074], ["C", 0.75, 0.75, 0.1074], ["C", 0.85, 0.45, 0.1074], ["C", 0.95, 0.15, 0.1074], ["C", 0.05, 0.85, 0.1074], ["C", 0.15, 0.55, 0.1074], ["Si", 0.097, 0.2027, 0.0711], ["Si", 0.204, 0.9021, 0.0704], ["Si", 0.3007, 0.6021, 0.0718], ["Si", 0.3986, 0.3008, 0.0723], ["Si", 0.4935, 0.0014, 0.0707], ["Si", 0.5993, 0.7007, 0.0712], ["Si", 0.7054, 0.3996, 0.0706], ["Si", 0.8004, 0.1013, 0.0723], ["Si", 0.8993, 0.8017, 0.0727], ["Si", 0.9943, 0.5007, 0.0702], ["C", 0.1511, 0.0533, 0.036], ["C", 0.4436, 0.1534, 0.0347], ["C", 0.3497, 0.4521, 0.0371], ["C", 0.6582, 0.551, 0.0341], ["C", 0.5409, 0.8507, 0.0342], ["C", 0.849, 0.9504, 0.0371], ["C", 0.7518, 0.2467, 0.0347], ["C", 0.04, 0.3519, 0.0327], ["C", 0.947, 0.6569, 0.0354], ["C", 0.2537, 0.7502, 0.033], ["Si", 0.0051, 0.9885, 0.0023], ["Si", 0.2852, 0.1313, 0.9978], ["Si", 0.1939, 0.4154, 0.0018], ["Si", 0.5066, 0.4841, 0.003], ["Si", 0.4058, 0.771, 0.9939], ["Si", 0.6916, 0.9188, 0.0041], ["Si", 0.5974, 0.2005, 0.0015], ["Si", 0.8984, 0.2695, 0.9933], ["Si", 0.7966, 0.6356, 0.9973], ["Si", 0.0983, 0.7016, 0.0005], ["O", 0.8594, 0.9523, 0.4537], ["Y", 0.7753, 0.6499, 0.8128], ["O", 0.5252, 0.8818, 0.5828], ["Al", 0.8554, 0.5617, 0.6106], ["O", 0.8582, 0.6673, 0.66], ["Al", 0.0308, 0.7043, 0.6744], ["O", 0.4326, 0.1758, 0.8129], ["O", 0.8649, 0.3334, 0.4867], ["O", 0.7271, 0.7836, 0.9738], ["O", 0.5035, 0.9587, 0.8838], ["O", 0.0063, 0.4648, 0.6148], ["O", 0.2665, 0.8149, 0.5563], ["Y", 0.0397, 0.8197, 0.5725], ["O", 0.8072, 0.871, 0.783], ["O", 0.4229, 0.1497, 0.4507], ["O", 0.8572, 0.3698, 0.6897], ["Y", 0.7416, 0.1734, 0.6929], ["Y", 0.5906, 0.75, 0.9071], ["O", 0.9816, 0.0125, 0.8438], ["O", 0.8548, 0.2793, 0.566], ["O", 0.1921, 0.0363, 0.7827], ["O", 0.8865, 0.9662, 0.6115], ["O", 0.0504, 0.8462, 0.975], ["O", 0.8516, 0.5853, 0.9511], ["O", 0.4601, 0.9198, 0.7939], ["Y", 0.3619, 0.6828, 0.6148], ["O", 0.4168, 0.4145, 0.6171], ["O", 0.6956, 0.4882, 0.6195], ["Al", 0.8082, 0.4632, 0.9125], ["O", 0.2524, 0.8543, 0.8588], ["O", 0.2495, 0.1061, 0.8737], ["O", 0.3984, 0.059, 0.5318], ["O", 0.5326, 0.713, 0.6633], ["O", 0.9939, 0.5832, 0.7911], ["Al", 0.2438, 0.1238, 0.5597], ["O", 0.8412, 0.7032, 0.5759], ["O", 0.2417, 0.2805, 0.9747], ["O", 0.6042, 0.3943, 0.806], ["Y", 0.0838, 0.2143, 0.7526], ["O", 0.2403, 0.3024, 0.5447], ["Al", 0.8832, 0.1009, 0.5741], ["Y", 0.034, 0.401, 0.5379], ["O", 0.8957, 0.3086, 0.7899], ["O", 0.544, 0.3618, 0.7047], ["O", 0.6476, 0.524, 0.8911], ["O", 0.1486, 0.5581, 0.9749], ["Y", 0.6832, 0.5327, 0.6946], ["O", 0.5837, 0.8712, 0.4532], ["Al", 0.2928, 0.2616, 0.8476], ["Y", 0.3608, 0.2299, 0.671], ["Al", 0.3341, 0.9615, 0.9061], ["O", 0.7017, 0.0829, 0.5521], ["O", 0.6465, 0.5496, 0.4535], ["Y", 0.7149, 0.8308, 0.6235], ["O", 0.2683, 0.7079, 0.7731], ["O", 0.9247, 0.0852, 0.7251], ["O", 0.8381, 0.326, 0.9478], ["Al", 0.5245, 0.0813, 0.5809], ["O", 0.3926, 0.8187, 0.9428], ["O", 0.9292, 0.6446, 0.4533], ["O", 0.3336, 0.2502, 0.7451], ["O", 0.1511, 0.3285, 0.8172], ["Al", 0.0258, 0.4089, 0.6707], ["O", 0.6013, 0.1826, 0.6295], ["O", 0.8927, 0.4747, 0.8627], ["O", 0.1396, 0.2765, 0.6814], ["O", 0.3713, 0.5724, 0.5476], ["Al", 0.5041, 0.3034, 0.7607], ["O", 0.484, 0.6625, 0.8418], ["Al", 0.8226, 0.9531, 0.8355], ["O", 0.4173, 0.0219, 0.7106], ["O", 0.5507, 0.344, 0.9755], ["Al", 0.4201, 0.8835, 0.5343], ["Al", 0.7192, 0.25, 0.523], ["O", 0.5594, 0.3231, 0.5506], ["Al", 0.1521, 0.9964, 0.8388], ["O", 0.3487, 0.1167, 0.6076], ["Al", 0.3874, 0.3985, 0.5581], ["Al", 0.5167, 0.4833, 0.8533], ["Al", 0.3603, 0.0682, 0.7646], ["Al", 0.1077, 0.6599, 0.7544], ["O", 0.6651, 0.2043, 0.4707], ["O", 0.182, 0.7292, 0.4646], ["O", 0.7069, 0.0997, 0.836], ["Y", 0.5458, 0.8379, 0.7263], ["O", 0.1466, 0.0494, 0.4534], ["O", 0.6447, 0.0562, 0.9754], ["O", 0.3556, 0.4555, 0.4538], ["O", 0.6445, 0.1814, 0.7566], ["O", 0.0661, 0.0683, 0.5561], ["O", 0.0171, 0.7984, 0.7238], ["Al", 0.7333, 0.2498, 0.8025], ["Al", 0.5904, 0.3531, 0.6085], ["O", 0.4702, 0.6197, 0.9741], ["O", 0.9599, 0.1219, 0.9742], ["Al", 0.3574, 0.7717, 0.8185], ["O", 0.3008, 0.0385, 0.9565], ["O", 0.7307, 0.9232, 0.6942], ["Al", 0.534, 0.0395, 0.835], ["O", 0.1457, 0.7487, 0.6331], ["O", 0.656, 0.6532, 0.7519], ["O", 0.0947, 0.5567, 0.7024], ["O", 0.38, 0.3932, 0.8705], ["Al", 0.9998, 0.4241, 0.8213], ["O", 0.7551, 0.8105, 0.8635], ["Al", 0.2528, 0.6736, 0.5154], ["O", 0.4034, 0.772, 0.4883], ["O", 0.0845, 0.3635, 0.4563], ["O", 0.0943, 0.612, 0.5369], ["Al", 0.8779, 0.9155, 0.7323]]}, "structure_after_r2scan": {"lattice_angstrom": [[8.708, 4.354, 0.0], [-4.354, 8.708, 0.0], [0.0, 0.0, 30.395]], "sites_fractional": [["Si", 0.0023, 0.0012, 0.4277], ["Si", 0.2883, 0.0962, 0.4264], ["Si", 0.2158, 0.4054, 0.4253], ["Si", 0.5039, 0.5005, 0.4279], ["Si", 0.4364, 0.8026, 0.4349], ["Si", 0.7171, 0.9102, 0.4262], ["Si", 0.5733, 0.1888, 0.4299], ["Si", 0.9254, 0.3145, 0.4365], ["Si", 0.7907, 0.5985, 0.4274], ["Si", 0.0762, 0.6938, 0.4307], ["C", 0.2497, 0.2504, 0.3917], ["C", 0.3511, 0.9409, 0.3968], ["C", 0.4535, 0.6537, 0.3954], ["C", 0.5481, 0.3472, 0.3945], ["C", 0.6499, 0.0539, 0.3926], ["C", 0.7511, 0.7518, 0.3928], ["C", 0.8516, 0.4461, 0.396], ["C", 0.9501, 0.1581, 0.397], ["C", 0.0477, 0.848, 0.3941], ["C", 0.1495, 0.5536, 0.3937], ["Si", 0.0981, 0.2022, 0.3579], ["Si", 0.2009, 0.8952, 0.3592], ["Si", 0.3008, 0.6046, 0.3587], ["Si", 0.4007, 0.2995, 0.3571], ["Si", 0.5001, 0.9979, 0.3583], ["Si", 0.601, 0.7017, 0.3576], ["Si", 0.701, 0.3962, 0.3592], ["Si", 0.8003, 0.1056, 0.3588], ["Si", 0.9004, 0.7998, 0.3573], ["Si", 0.9999, 0.4992, 0.3581], ["C", 0.15, 0.05, 0.3223], ["C", 0.45, 0.15, 0.3223], ["C", 0.35, 0.45, 0.3223], ["C", 0.65, 0.55, 0.3223], ["C", 0.55, 0.85, 0.3223], ["C", 0.85, 0.95, 0.3223], ["C", 0.75, 0.25, 0.3223], ["C", 0.05, 0.35, 0.3223], ["C", 0.95, 0.65, 0.3223], ["C", 0.25, 0.75, 0.3223], ["Si", 0.0, 0.0, 0.2865], ["Si", 0.3, 0.1, 0.2865], ["Si", 0.2, 0.4, 0.2865], ["Si", 0.5, 0.5, 0.2865], ["Si", 0.4, 0.8, 0.2865], ["Si", 0.7, 0.9, 0.2865], ["Si", 0.6, 0.2, 0.2865], ["Si", 0.9, 0.3, 0.2865], ["Si", 0.8, 0.6, 0.2865], ["Si", 0.1, 0.7, 0.2865], ["C", 0.25, 0.25, 0.2507], ["C", 0.35, 0.95, 0.2507], ["C", 0.45, 0.65, 0.2507], ["C", 0.55, 0.35, 0.2507], ["C", 0.65, 0.05, 0.2507], ["C", 0.75, 0.75, 0.2507], ["C", 0.85, 0.45, 0.2507], ["C", 0.95, 0.15, 0.2507], ["C", 0.05, 0.85, 0.2507], ["C", 0.15, 0.55, 0.2507], ["Si", 0.1, 0.2, 0.2149], ["Si", 0.2, 0.9, 0.2149], ["Si", 0.3, 0.6, 0.2149], ["Si", 0.4, 0.3, 0.2149], ["Si", 0.5, 1.0, 0.2149], ["Si", 0.6, 0.7, 0.2149], ["Si", 0.7, 0.4, 0.2149], ["Si", 0.8, 0.1, 0.2149], ["Si", 0.9, 0.8, 0.2149], ["Si", 1.0, 0.5, 0.2149], ["C", 0.15, 0.05, 0.1791], ["C", 0.45, 0.15, 0.1791], ["C", 0.35, 0.45, 0.1791], ["C", 0.65, 0.55, 0.1791], ["C", 0.55, 0.85, 0.1791], ["C", 0.85, 0.95, 0.1791], ["C", 0.75, 0.25, 0.1791], ["C", 0.05, 0.35, 0.1791], ["C", 0.95, 0.65, 0.1791], ["C", 0.25, 0.75, 0.1791], ["Si", 0.0, 0.0, 0.1433], ["Si", 0.3, 0.1, 0.1433], ["Si", 0.2, 0.4, 0.1433], ["Si", 0.5, 0.5, 0.1433], ["Si", 0.4, 0.8, 0.1433], ["Si", 0.7, 0.9, 0.1433], ["Si", 0.6, 0.2, 0.1433], ["Si", 0.9, 0.3, 0.1433], ["Si", 0.8, 0.6, 0.1433], ["Si", 0.1, 0.7, 0.1433], ["C", 0.25, 0.25, 0.1074], ["C", 0.35, 0.95, 0.1074], ["C", 0.45, 0.65, 0.1074], ["C", 0.55, 0.35, 0.1074], ["C", 0.65, 0.05, 0.1074], ["C", 0.75, 0.75, 0.1074], ["C", 0.85, 0.45, 0.1074], ["C", 0.95, 0.15, 0.1074], ["C", 0.05, 0.85, 0.1074], ["C", 0.15, 0.55, 0.1074], ["Si", 0.0985, 0.2004, 0.0709], ["Si", 0.2049, 0.9003, 0.0705], ["Si", 0.3011, 0.6002, 0.0718], ["Si", 0.399, 0.2996, 0.0724], ["Si", 0.4942, 0.0003, 0.0707], ["Si", 0.5995, 0.6999, 0.0711], ["Si", 0.706, 0.3987, 0.0709], ["Si", 0.801, 0.0999, 0.0724], ["Si", 0.8993, 0.8002, 0.0725], ["Si", 0.9949, 0.4992, 0.0702], ["C", 0.1542, 0.0503, 0.0356], ["C", 0.4457, 0.1528, 0.0358], ["C", 0.3501, 0.4499, 0.0373], ["C", 0.6587, 0.5495, 0.0351], ["C", 0.5409, 0.8495, 0.0343], ["C", 0.8496, 0.9486, 0.0374], ["C", 0.7532, 0.2459, 0.0355], ["C", 0.0416, 0.3495, 0.0334], ["C", 0.9467, 0.6542, 0.0352], ["C", 0.2544, 0.7474, 0.0336], ["Si", 0.0061, 0.9858, 0.003], ["Si", 0.2921, 0.1266, 0.998], ["Si", 0.1951, 0.4108, 0.0022], ["Si", 0.5082, 0.4813, 0.0043], ["Si", 0.4053, 0.7676, 0.9945], ["Si", 0.6923, 0.9169, 0.0042], ["Si", 0.5992, 0.1989, 0.0025], ["Si", 0.9015, 0.2668, 0.9949], ["Si", 0.7951, 0.6325, 0.9975], ["Si", 0.0995, 0.6987, 0.001], ["O", 0.859, 0.9538, 0.454], ["Y", 0.7918, 0.6192, 0.8144], ["O", 0.547, 0.8524, 0.5811], ["Al", 0.8723, 0.5236, 0.6114], ["O", 0.8747, 0.6302, 0.6607], ["Al", 0.0477, 0.6689, 0.6739], ["O", 0.4451, 0.1373, 0.8144], ["O", 0.8727, 0.315, 0.4877], ["O", 0.7274, 0.7813, 0.9745], ["O", 0.5144, 0.9321, 0.8857], ["O", 0.0239, 0.4286, 0.6158], ["O", 0.2866, 0.7792, 0.5571], ["Y", 0.0561, 0.7833, 0.5707], ["O", 0.8331, 0.835, 0.7851], ["O", 0.4227, 0.1504, 0.4519], ["O", 0.8792, 0.3335, 0.6925], ["Y", 0.7601, 0.1373, 0.6925], ["Y", 0.5913, 0.7214, 0.9075], ["O", 0.9944, 0.976, 0.849], ["O", 0.8741, 0.2455, 0.5658], ["O", 0.2044, 0.0077, 0.7838], ["O", 0.8976, 0.9327, 0.6096], ["O", 0.0524, 0.8439, 0.976], ["O", 0.8386, 0.582, 0.95], ["O", 0.475, 0.8847, 0.7943], ["Y", 0.375, 0.6447, 0.6142], ["O", 0.4286, 0.3844, 0.6173], ["O", 0.714, 0.4488, 0.6217], ["Al", 0.8214, 0.4523, 0.9119], ["O", 0.2666, 0.8283, 0.8583], ["O", 0.2559, 0.0801, 0.875], ["O", 0.4137, 0.0248, 0.5305], ["O", 0.5479, 0.6784, 0.6629], ["O", 0.0075, 0.548, 0.7899], ["Al", 0.2605, 0.0899, 0.5584], ["O", 0.8594, 0.6645, 0.5767], ["O", 0.2422, 0.2747, 0.9756], ["O", 0.6155, 0.3599, 0.8049], ["Y", 0.0965, 0.1847, 0.7532], ["O", 0.2567, 0.2694, 0.5445], ["Al", 0.8983, 0.0662, 0.5718], ["Y", 0.0507, 0.367, 0.5376], ["O", 0.9096, 0.2747, 0.7943], ["O", 0.5639, 0.3249, 0.7026], ["O", 0.6643, 0.4998, 0.8863], ["O", 0.1486, 0.5542, 0.976], ["Y", 0.7044, 0.4984, 0.6962], ["O", 0.5823, 0.8711, 0.4544], ["Al", 0.3092, 0.23, 0.8476], ["Y", 0.3761, 0.1885, 0.671], ["Al", 0.3445, 0.9462, 0.9075], ["O", 0.7181, 0.0546, 0.5492], ["O", 0.6475, 0.5489, 0.4537], ["Y", 0.731, 0.7937, 0.6232], ["O", 0.2822, 0.6748, 0.7726], ["O", 0.9398, 0.0508, 0.727], ["O", 0.8448, 0.3228, 0.9493], ["Al", 0.5428, 0.0507, 0.5789], ["O", 0.3817, 0.8018, 0.9428], ["O", 0.9288, 0.6444, 0.4543], ["O", 0.3529, 0.2178, 0.7455], ["O", 0.1678, 0.2987, 0.8177], ["Al", 0.0451, 0.3732, 0.6712], ["O", 0.6166, 0.1463, 0.6293], ["O", 0.9198, 0.4596, 0.865], ["O", 0.1574, 0.2402, 0.6826], ["O", 0.3903, 0.5402, 0.5462], ["Al", 0.523, 0.2716, 0.7585], ["O", 0.4883, 0.6311, 0.8425], ["Al", 0.8367, 0.9194, 0.8372], ["O", 0.4289, 0.987, 0.7115], ["O", 0.5528, 0.3422, 0.9768], ["Al", 0.4377, 0.8495, 0.5337], ["Al", 0.7341, 0.2254, 0.5231], ["O", 0.5742, 0.2905, 0.5528], ["Al", 0.1632, 0.9666, 0.8396], ["O", 0.3657, 0.0846, 0.6063], ["Al", 0.4029, 0.3669, 0.5579], ["Al", 0.5286, 0.4532, 0.8513], ["Al", 0.3745, 0.0359, 0.7655], ["Al", 0.1227, 0.6249, 0.7538], ["O", 0.6655, 0.2013, 0.4714], ["O", 0.175, 0.7292, 0.4703], ["O", 0.7199, 0.0641, 0.8359], ["Y", 0.5578, 0.8019, 0.7255], ["O", 0.1462, 0.0505, 0.4537], ["O", 0.6471, 0.0559, 0.9767], ["O", 0.3545, 0.4582, 0.4542], ["O", 0.6608, 0.1479, 0.7563], ["O", 0.0831, 0.0326, 0.5558], ["O", 0.0337, 0.7634, 0.7232], ["Al", 0.7459, 0.2143, 0.803], ["Al", 0.6017, 0.3195, 0.6109], ["O", 0.4749, 0.616, 0.9749], ["O", 0.9614, 0.1195, 0.9754], ["Al", 0.3667, 0.7416, 0.8183], ["O", 0.3301, 0.036, 0.9575], ["O", 0.7476, 0.8865, 0.6953], ["Al", 0.5482, 0.0028, 0.8355], ["O", 0.1596, 0.7133, 0.6322], ["O", 0.6715, 0.6211, 0.7529], ["O", 0.1136, 0.5221, 0.7022], ["O", 0.3996, 0.3578, 0.8714], ["Al", 0.0164, 0.3945, 0.8228], ["O", 0.7582, 0.7805, 0.8642], ["Al", 0.2689, 0.6424, 0.5137], ["O", 0.4125, 0.7432, 0.4861], ["O", 0.0863, 0.3604, 0.4564], ["O", 0.1157, 0.5748, 0.5374], ["Al", 0.8949, 0.8797, 0.7333]]}, "definitions": "The barrier for holes is the channel's valence edge less the insulator's, and that for electrons is the insulator's conduction edge less the channel's. By our own rule, the glass's valence edge passes over one filled level for every 20 anions, which in oxides usually puts it 0.2 to 0.7 eV under the highest, and with nitrogen can put it further. Its conduction edge passes over up to as many empty levels that are spread over fewer than ten atoms.", "run_times": ["r²SCAN and HSE06 on the channel's crystal in our DFT code (8 atoms): 9 s on 16 vCPUs (AMD EPYC).", "melt, quench and vibrations of the glass with PET-MAD, 6 runs (115 atoms): 1,015 to 2,264 s each on 4 vCPUs (AMD EPYC, Intel Xeon).", "r²SCAN relaxation of the glass in our DFT code, 6 runs (115 atoms): 102 to 998 s each on 16 vCPUs (AMD EPYC, Intel Xeon).", "levels of the glass in our DFT code, once with HSE06 and twice with dielectric-dependent PBE0, 6 runs (115 atoms): 194 to 282 s each on 16 vCPUs (AMD EPYC, Intel Xeon).", "melt and quench of the insulator on the channel with PET-MAD, 10 runs (240 atoms): 453 to 1,575 s each on 16 vCPUs (AMD EPYC, Intel Xeon).", "r²SCAN relaxation of the stack in our DFT code, 10 runs (240 atoms): 89 to 199 s each on 16 vCPUs (Intel Xeon)."]}